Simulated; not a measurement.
{"formula": "MnO", "space_group": "Fm-3m", "property": "the optical frequencies, with the atoms that move in each", "method": {"name": "lattice dynamics at Γ, starting from the crystal as relaxed in r²SCAN+U (U = 1.7 eV on Mn)", "program": "our DFT code", "run_in": "r²SCAN+U", "as_run": ["Our DFT code calculated the vibrations at Γ from displacements in r²SCAN+U, for the relaxed crystal, in its magnetic order and averaged over that order's domains."], "in_general": "The harmonic frequencies at the zone centre of the primitive cell are calculated in the ground state's own method and magnetic order, for a metal or an insulator. They leave out the longitudinal shift, anharmonicity and the rest of the zone, so they can't show that a crystal is stable. Against 15 or more crystals' measurements, r²SCAN's and HSE06's highest frequency was typically 2 or 3% off, more if soft. Our DFT code gives the force constants, or VASP the forces on displaced atoms, from which our own scripts take them. The scripts impose the crystal's symmetry and the acoustic sum rule, and find the modes."}, "values": {"lowest_optical_vibration_at_Γ_in_cm⁻¹": 256, "highest_vibration_at_Γ_without_the_longitudinal_shift_in_cm⁻¹": 256}, "structure": {"cell": {"a": 4.442}, "sites": [["Mn", "4a", 0, 0, 0], ["O", "4b", 0.5, 0.5, 0.5]], "relaxed_in": "r²SCAN+U (U = 1.7 eV on Mn)", "starting_structure": "a measured one from the Crystallography Open Database"}, "notes_on_the_results": {"notes": ["Our DFT code calculated the vibrations at Γ from displacements in r²SCAN+U, for the relaxed crystal, in its magnetic order and averaged over that order's domains.", "Optical vibrations at Γ in cm⁻¹: 256 (×3). Its kinetic energy is 77% O and 23% Mn. In a polar crystal these are the transverse frequencies.", "Each element's frequency in cm⁻¹, if one of its atoms moved in every primitive cell, all in step, with the other atoms held, as a root mean square over sites and directions: Mn 122 and O 225. That leaves out the forces between an atom and its own copies, the nearest 3.1 Å away, so an atom that moved alone could be far faster. The root mean square of all the frequencies at Γ, with the three acoustic ones as zero, is 181 cm⁻¹."]}, "run_times": {"this_calculation": ["Our DFT code, r²SCAN+U finite-difference Γ-point phonons with their ground state (4 atoms, 432 k-points, spin-polarised): 13 s on 16 vCPUs (AMD EPYC)."]}}